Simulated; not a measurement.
{"formula": "ZrRh3", "space_group": "Pm-3m", "property": "plasma frequency and Fermi velocity", "method": {"name": "r²SCAN", "program": "The DFT code and BoltzTraP2 26.3.1", "known_error": "In our tests on 28 metals, its plasma frequencies missed the measured ones by 13% in the median and were mostly too high, most of all in the magnets Fe and FeSn, at 1.7 and 2.6 times the measured."}, "notes": ["BoltzTraP2 interpolated the bands from 140 irreducible k-points. The sums over the Fermi surface are at 300 K, without spin–orbit coupling. The plasma frequency is Drude's, unscreened. All electrons are taken to have one mean free path λ, which isn't calculated. Correlations that make electrons heavier are left out."], "values": {"plasma_frequency_eV": 6.07, "rms_fermi_velocity_1e5_m_per_s": 5.1, "resistivity_times_mean_free_path_1e-16_ohm_m2": 7.37}, "structure": {"cell": {"a": 3.93}, "sites": [["Zr", "1a", 0, 0, 0], ["Rh", "3c", 0, 0.5, 0.5]], "relaxed_in": "r²SCAN", "starting_structure": "a measured one from the Crystallography Open Database"}, "ground_state": {"method": "r²SCAN", "program": "dft", "energy_above_hull_meV_per_atom": 0, "magnetic_order": "none"}, "run_times": {"this_property": ["r²SCAN single point with band energies, 3 runs (4 atoms, 686 k-points): from 5 s (bands at 60 k-points) to 6 s (bands at 140 k-points) on 4 vCPUs, summing to 16 s.", "BoltzTraP2, band interpolation and Boltzmann transport, 2 runs (4 atoms, 7 bands): 12 s (60 irreducible k-points) and 12 s (140 irreducible k-points) on 4 vCPUs (Intel Xeon).", "Together these used 2.7 vCPU-minutes."]}}